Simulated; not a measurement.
{"formula": "CaLaAgTe3", "space_group": "P2_1/m", "property": "point defect", "of": {"defect": "Ca vacancy"}, "method": {"name": "HSE06 supercell at one k-point, with the atoms held where r²SCAN+rVV10 left them after a search in PBEsol, and corrected for its size", "program": "VASP 6.6.1, with our DFT code for the band gap and the permittivities, and pydefect 0.10.1 for the correction", "known_error": "This sort of defect wasn't checked systematically, but donors' levels deeper than 0.1 eV were 0.3 eV from measured ones on average, and anion vacancies' 0.5 eV; it binds localised holes less deeply than our study in r²SCAN, by up to 2 eV in the widest gaps."}, "notes": ["Charges from +2 to −2 were calculated, in a supercell of 48 atoms whose images lie 11.7 Å apart. There, at one mean-value k-point, away from Γ, VASP relaxed 31 defect structures with PBEsol, and then, with r²SCAN+rVV10, the best at each charge that the defect held. A relaxation stops, often at its first step in the second functional, once it is predicted to gain under 4 meV more in the first or 8 meV in the second, and that gain is counted. One that runs out of steps may have up to 50 meV left. The size correction (after Kumagai and Oba) uses a static permittivity of 12.6 to 17.5 by axis.", "The remaining notes are on the crystal's structure and ground state.", "r²SCAN+rVV10 puts Cu's and Ag's filled d levels too high, so such a compound's gap is typically 0.6 to 1.1 eV too narrow, and can close.", "With spin–orbit coupling a gap in r²SCAN+rVV10 is usually too narrow, so it needn't be nearer the real one than the gap without."], "caution": "Some of these results are doubtful; see the notes after them.", "structure": {"cell": {"a": 8.944, "b": 4.37, "c": 9.805, "beta": 102.97}, "sites": [["Ag", "2e", 0.0803, 0.25, 0.0794], ["Ca", "2e", 0.6685, 0.25, 0.6651], ["La", "2e", 0.1865, 0.25, 0.7419], ["Te", "2e", 0.0867, 0.25, 0.3697], ["Te", "2e", 0.5815, 0.25, 0.3374], ["Te", "2e", 0.7459, 0.25, 0.9963]], "relaxed_in": "r²SCAN+rVV10", "starting_structure": "a calculated one from the Alexandria database"}, "values": {"host_band_gap_eV": 1.25, "stable_charges": null, "transition_levels": [{"charges": "-1/-2", "above_valence_band_eV": null, "below_conduction_band_eV": null}]}, "ground_state": {"method": "r²SCAN+rVV10", "program": "our DFT code", "energy_above_hull_meV_per_atom": 21, "magnetic_order": "none"}, "notes_on_the_results": {"notes": ["VASP then ran HSE06 on four of the defect's structures and on the perfect cell, with the atoms held. Those are the states that were stable in r²SCAN or might become so, and the hybrid hasn't tested any other charge. The valence-band top is the perfect cell's highest level, moved by r²SCAN's step from its k-point to the true top, and the gap of 1.3 eV is HSE06's by our DFT code. These values leave out spin–orbit coupling, which narrows the ground state's gap by 0.20 eV.", "A carrier is widely spread in the hybrid. In so small a cell its exchange with itself and the size correction then make its level too deep, so that isn't settled. In our tests such acceptors came out 0.15 to 0.35 eV deeper than measured.", "A charge of +2 isn't counted, since its last carriers are probably the band's own, which only so small a cell holds near the defect.", "As the Fermi level rises through the gap, the defect's charge seems to go from +2 to −1, then −2. (+2/−1) isn't settled: at a charge of 0, a further hole may well be held like the one before it, but this method can't show by how much. The charge of +2 may not be stable at all, since the state at a charge of 0 may lie lower. (−1/−2) isn't settled, and came out 0.34 eV above the valence-band top and 0.91 eV below the conduction-band bottom.", "Counting from the valence-band top, the study from r²SCAN+rVV10's energies, in the same gap, has (+2/−1) unsettled at 0.05 eV; (−1/−2) at 0.35 eV. That study's energy at a charge of −1 isn't plain r²SCAN's, whose self-interaction tends to spread a carrier. The trapped hole's energy is taken from its orbital, as calculated in the same structure without that carrier. Not all of that study's levels are settled.", "At a charge of −2, its 6 nearest Te (at first 3.12 to 3.17 Å away) move by under 0.05 Å on average, and its 2 nearest Ag (at first 3.68 Å away) move about 0.05 Å inwards. At a charge of −1, with one unpaired electron and 38% of the atoms' spin on one Te, its 6 nearest Te (at first 3.12 to 3.17 Å away) move by under 0.05 Å on average, and its 2 nearest Ag (at first 3.68 Å away) move about 0.05 Å inwards. At a charge of +2, one Te atom nearby moves 2.5 Å, into the empty site, and then has 4 Te at 2.90 to 3.31 Å.", "At a charge of −1 a carrier has a wide orbital, which in so small a cell gains up to 0.09 eV too much by exchange with itself, so it may be bound that much less. With self-interaction taken out, the study in r²SCAN traps a hole 0.35 eV from the valence-band top, at a charge of −1. Methods can differ by half an eV or more on such a carrier, even on one structure.", "At a charge of 0 or above, the vacancy's holes can bond the anions around it in many ways. So further starting structures brought those anions together, or moved one towards the empty site. The most promising new structures, if any, were also relaxed in r²SCAN+rVV10, and count where it finds them clearly lower. A still lower one isn't ruled out. Much of the conduction-band bottom lies on La, whose 4f levels r²SCAN+rVV10 misplaces, so the defect's levels are less sure than usual.", "These further numbers aren't settled. By HSE06's own states, at +2, −1 and −2, (+2/−1) lies 0.15 eV above the valence-band top. The energy of so spread a hole depends on the cell. At its one k-point, the perfect crystal's highest filled level lies 0.25 eV below the valence-band top, and the hole gains up to 0.09 eV by exchange with itself.", "At a charge of +2 it has in effect become Te on Ca's site beside a vacancy of Te. No barrier to that change was calculated, so a plain vacancy may persist, with other levels. Only the nearest neighbours are listed, so longer bonds may be left out."]}, "run_times": {"this_property": ["Our DFT code, r²SCAN single point, 2 runs (12 atoms): 14 s (24 k-points) and 23 s (100 k-points) on 4 vCPUs (AMD EPYC).", "Our DFT code, r²SCAN single point with band energies, 2 runs (12 atoms, 72 k-points): 11 s (bands at 33 k-points) and 19 s (bands at 124 k-points) on 16 vCPUs (AMD EPYC).", "Our DFT code, r²SCAN single point with band energies, 2 runs (12 atoms): 15 s (48 k-points, bands at 4 k-points) and 20 s (72 k-points, bands at 22 k-points) on 4 vCPUs.", "Our DFT code, HSE06 single point with band energies (12 atoms, 48 k-points, bands at 3 k-points): 2.3 min on 32 vCPUs (Intel Xeon).", "Our DFT code, HSE06 single point (12 atoms, 48 k-points): 97 s on 32 vCPUs (Intel Xeon).", "Our DFT code, r²SCAN DFPT Γ-point phonons, permittivity and Born charges with their ground state (12 atoms, 72 k-points, further k-points of its own for the field's response): 1.9 min on 16 vCPUs (AMD EPYC).", "pydefect, finite-size charge corrections, 32 runs: 2 to 4 s each on 4 vCPUs (AMD EPYC), summing to 84 s.", "Its runs, timed or not, include those on the perfect crystal, and the semilocal search for the defect's structures."]}}